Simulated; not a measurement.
{"formula": "CsCu2Cl3", "space_group": "Cmcm", "property": "phonon spectrum", "method": {"name": "harmonic phonons by finite displacements in r²SCAN+rVV10", "program": "Our DFT code for the forces and phonopy 4.13 for the interpolation, with our own scripts for the force constants and sums", "known_error": "In our tests of r²SCAN, 11 of 136 crystals with a measured structure had an imaginary mode, and in 7 crystals whose lowest mode was at 20i to 73i cm⁻¹, VASP's lay within 9 cm⁻¹ of it."}, "notes": ["The force constants are from frozen waves at 6 distinct wavevectors, on a superlattice that is at least 10 Å across.", "The LO–TO splitting is from Born charges and ε∞ found by perturbation theory in our DFT code with r²SCAN.", "The optical frequencies at Γ are without the shift of the longitudinal modes.", "The zone's boundary is listed only where a wave doubles the cell.", "The dispersion's lines are in the reciprocal axes of the conventional cell, and run from Γ up to the wave that doubles the primitive cell. A point with * is interpolated, which is least sure for the lowest branches, and can make a real mode imaginary. At ζ = 0 the longitudinal modes have their shift for that direction.", "A negative frequency is an imaginary one.", "Wavevectors q are in the reciprocal axes of the conventional cell.", "The remaining notes are on the crystal's structure and ground state.", "A real form can lie above another if it is made at high pressure or temperature. DFT can also misrank two forms, as r²SCAN puts rutile above anatase, and hcp Co above bcc.", "r²SCAN binds monovalent Cu in halides too weakly against divalent Cu and the metal, by 0.3 to 0.5 eV for each Cu atom in our tests against measurement. So it makes the real CuCl, CuBr and CuI unstable, and halides with less Cu too stable.", "r²SCAN+rVV10 puts Cu's and Ag's filled d levels too high, so such a compound's gap is typically 1 to 2 eV too narrow, and can close."], "caution": "Some of these results are doubtful; see the notes after them.", "structure": {"cell": {"a": 9.677, "b": 11.539, "c": 5.308}, "sites": [["Cs", "4c", 0, 0.1798, 0.25], ["Cu", "8e", 0.3352, 0, 0], ["Cl", "4c", 0, 0.6112, 0.25], ["Cl", "8g", 0.2177, 0.8745, 0.25]], "relaxed_in": "r²SCAN+rVV10", "starting_structure": "a measured one from the Crystallography Open Database"}, "values": {"has_imaginary_modes": true, "most_imaginary_frequency_cm-1": -32, "most_imaginary_at": "Γ", "highest_frequency_cm-1": 290, "optical_frequencies_at_gamma_cm-1": [-32, 12, 21, 31, 36, 47, 51, 55, 58, 61, 65, 67, 72, 75, 82, 83, 91, 92, 101, 101, 158, 176, 181, 181, 197, 204, 206, 207, 215, 263, 265, 282, 284], "highest_longitudinal_frequency_at_gamma_cm-1": 290, "frequencies_at_zone_boundary_cm-1": {"q = (1/2, 1/2, 0)": [-30, 11, 15, 19, 35, 36, 41, 44, 45, 46, 52, 57, 60, 63, 67, 67, 68, 85, 88, 89, 101, 101, 108, 162, 176, 183, 197, 200, 202, 207, 210, 213, 263, 265, 282, 286], "q = (1, 0, 0)": [-30, 11, 15, 26, 27, 28, 40, 40, 51, 53, 54, 54, 60, 67, 68, 70, 70, 75, 87, 93, 98, 101, 110, 172, 176, 184, 194, 201, 203, 210, 210, 212, 263, 264, 278, 288], "q = (1/2, 1/2, 1/2)": [21, 21, 35, 35, 40, 40, 42, 42, 47, 47, 53, 53, 61, 61, 65, 65, 74, 74, 82, 82, 102, 102, 145, 145, 168, 168, 189, 189, 211, 211, 218, 218, 270, 270, 272, 272], "q = (1, 0, 1/2)": [22, 22, 30, 30, 35, 35, 42, 42, 44, 44, 45, 45, 65, 65, 73, 73, 77, 77, 92, 92, 93, 93, 145, 145, 169, 169, 191, 191, 214, 214, 217, 217, 270, 270, 271, 271], "q = (0, 0, 1/2)": [28, 28, 32, 32, 41, 41, 42, 42, 50, 50, 52, 52, 58, 58, 64, 64, 73, 73, 88, 88, 91, 91, 147, 147, 165, 165, 188, 188, 213, 213, 215, 215, 271, 271, 272, 272]}, "dispersion_cm-1": {"(ζ, 0, 0)": {"ζ = 0": [-32, 0, 0, 0, 12, 21, 31, 36, 49, 51, 55, 58, 61, 65, 67, 72, 75, 82, 83, 92, 101, 101, 118, 158, 176, 181, 197, 201, 204, 206, 207, 215, 263, 268, 282, 284], "ζ = 1/2*": [-30, 11, 19, 23, 26, 37, 38, 40, 46, 47, 53, 57, 61, 62, 66, 67, 68, 84, 86, 93, 96, 101, 114, 163, 176, 183, 195, 202, 202, 208, 209, 213, 262, 267, 281, 285], "ζ = 1": [-30, 11, 15, 26, 27, 28, 40, 40, 51, 53, 54, 54, 60, 67, 68, 70, 70, 75, 87, 93, 98, 101, 110, 172, 176, 184, 194, 201, 203, 210, 210, 212, 263, 264, 278, 288]}, "(0, ζ, 0)": {"ζ = 0": [-32, 0, 0, 0, 12, 21, 31, 36, 47, 51, 58, 61, 64, 65, 70, 72, 75, 82, 83, 91, 96, 101, 101, 174, 176, 181, 181, 197, 204, 206, 207, 215, 263, 265, 282, 290], "ζ = 1/2*": [-31, 12, 14, 20, 25, 30, 37, 38, 38, 51, 54, 60, 62, 64, 69, 72, 75, 81, 81, 92, 97, 101, 106, 172, 176, 182, 188, 200, 202, 208, 209, 214, 263, 264, 280, 289], "ζ = 1": [-30, 11, 15, 26, 27, 28, 40, 40, 51, 53, 54, 54, 60, 67, 68, 70, 70, 75, 87, 93, 98, 101, 110, 172, 176, 184, 194, 201, 203, 210, 210, 212, 263, 264, 278, 288]}, "(0, 0, ζ)": {"ζ = 0": [0, 0, 0, 12, 20, 21, 31, 36, 47, 51, 55, 58, 61, 65, 67, 72, 75, 82, 85, 91, 92, 101, 131, 158, 176, 181, 181, 197, 204, 206, 215, 219, 263, 265, 282, 284], "ζ = 1/4*": [22, 23, 28, 29, 33, 37, 39, 40, 45, 49, 51, 55, 57, 63, 66, 68, 72, 79, 86, 90, 92, 92, 138, 153, 170, 175, 183, 193, 210, 212, 212, 218, 265, 266, 279, 281], "ζ = 1/2": [28, 28, 32, 32, 41, 41, 42, 42, 50, 50, 52, 52, 58, 58, 64, 64, 73, 73, 88, 88, 91, 91, 147, 147, 165, 165, 188, 188, 213, 213, 215, 215, 271, 271, 272, 272]}}, "density_of_states": {"bin_width_cm-1": 20, "percent_of_modes": [3, 15, 16, 14, 11, 2, 1, 3, 5, 6, 11, 0, 0, 9, 2], "percent_imaginary": 1.3}, "mean_frequency_cm-1": null, "zero_point_energy_meV_per_atom": null, "vibrational_entropy_J_per_K_mol_atoms": null, "isochoric_heat_capacity_J_per_K_mol_atoms": null}, "ground_state": {"method": "r²SCAN+rVV10", "program": "our DFT code", "energy_above_hull_meV_per_atom": 32, "magnetic_order": "none"}, "notes_on_the_results": {"notes": ["There are imaginary modes at 3 of the 6 wavevectors that were calculated. The lowest calculated mode is 32i cm⁻¹ at Γ. It has 83% of its kinetic energy on Cu and 11% on Cl. Cu moves furthest. So the crystal would distort at 0 K, unless zero-point motion prevents it. Heat can make such a structure stable, which harmonic phonons can't show.", "The sums over the modes don't count as values, since they need every mode to be real. With every imaginary mode, which is 1.3% of all, taken as a real one of the same size, the sums over the zone give a mean frequency of 116 cm⁻¹, a zero-point energy of 21.6 meV per atom, and at 298 K an entropy of 47.4 and a heat capacity of 24.0 J/(K·mol of atoms). The lowest gap in the spectrum runs from 219 to 262 cm⁻¹.", "The remaining notes are on the crystal's structure and ground state.", "Its volume ends 6% smaller than in the measured structure from which it began, which is beyond the usual error.", "The crystal lies 32 meV per atom above another structure of this formula, one built by analogy with a form of CsCu₂BrCl₂, in space group P-1."]}, "run_times": {"this_property": ["Our DFT code, r²SCAN+rVV10 single point (12 atoms, 96 k-points): 19 s on 4 vCPUs (AMD EPYC).", "Our DFT code, r²SCAN+rVV10 single point, 48 runs: from 11 s (12 atoms, 96 k-points) to 35 s (24 atoms, 48 k-points) on 16 vCPUs (AMD EPYC), summing to 16 min.", "Our DFT code, r²SCAN DFPT permittivity and Born charges with their ground state (12 atoms, 54 k-points, further k-points of its own for the field's response): 14 s on 16 vCPUs (AMD EPYC).", "phonopy, phonon spectrum and thermal properties from given force constants (12 atoms): 3 s on 4 vCPUs (AMD EPYC).", "phonopy, phonon density of states from given force constants (12 atoms): 2 s on 4 vCPUs (AMD EPYC).", "phonopy, phonon dispersion from given force constants (12 atoms): 2 s on 4 vCPUs (AMD EPYC).", "Together these used 4.4 vCPU-hours."]}}